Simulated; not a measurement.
{"formula": "Bi2Se3", "space_group": "R-3m", "property": "relaxed structure and ground state", "method": {"name": "optB88-vdW", "program": "VASP 6.6.1", "in_general": "The crystal is relaxed with density functional theory in VASP, a plane-wave PAW code, using optB88-vdW, a nonlocal van der Waals functional, with spin. DFT starts from a learned potential's guess (PET-MAD or PET-OMat) where that lies near the starting structure, and from the starting structure too where the guess goes far. A few collinear magnetic orders are tried wherever a moment survives, and the relaxation keeps the starting symmetry unless such an order lowers it. All this is at 0 K, for perfectly ordered crystals, without zero-point energy, spin–orbit coupling or a Hubbard U. VASP gives the energies, forces and stresses, and our own optimiser moves the atoms and the cell, with the stress corrected for the finite cutoff.", "caveats": ["Spin–orbit coupling, which is left out, may narrow or close this gap. In our tests on 266 insulators with bismuth, pooled over methods from PBE and r²SCAN to hybrids and G₀W₀, it took 0.45 eV off the gap in the median, and up to 1.7."]}, "structure": {"cell": {"a": 4.195, "c": 29.15}, "sites": [["Bi", "6c", 0, 0, 0.4002], ["Se", "3a", 0, 0, 0], ["Se", "6c", 0, 0, 0.2124]], "relaxed_in": "optB88-vdW", "starting_structure": "a measured one from the Crystallography Open Database", "before_relaxation": {"space_group": "R-3m", "cell": {"a": 4.143, "c": 28.636}, "sites": [["Bi", "6c", 0, 0, 0.4008], ["Se", "3a", 0, 0, 0], ["Se", "6c", 0, 0, 0.2117]]}}, "values": {"volume_Å3_per_atom": 29.62, "density_g_per_cm3": 7.34, "formation_energy_eV_per_atom": -0.393, "band_gap_eV": 0.24, "least_direct_gap_eV": 0.24, "magnetic_order": "none"}, "measured": ["Measured at an unlisted temperature: a = 4.143 Å and c = 28.636 Å (Nakajima, Journal of Physics and Chemistry of Solids, 1963; COD 9011965). The relaxed volume is 4.4% larger. In the measured cell, the relaxed fractional coordinates put every atom within 0.02 Å of its measured place."], "notes_on_the_results": {"notes": ["Relaxed Bi₂Se₃: space group R-3m, 5 atoms in the primitive cell, 29.62 Å³ per atom, 7.34 g/cm³", "Neighbours: Bi has 6 Se (3 at 2.89 and 3 at 3.11 Å) [BiSe₆ octahedron, angles 85 to 93°]. Se1 has 6 Bi at 3.11 Å. Se2 has 3 Bi at 2.89 Å.", "The strongest bonds, judged by their lengths, form layers, and the shortest contact between those is Se–Se at 3.60 Å.", "Formation energy: −0.393 eV per atom, from rhombohedral Bi (space group R-3m) and trigonal Se (space group P3_121).", "Magnetism: no moments survive from a start with parallel spins.", "Band gap (optB88-vdW): 0.24 eV, direct, at Γ. Spin–orbit coupling, which is left out, may narrow or close this gap. In our tests on 266 insulators with bismuth, pooled over methods from PBE and r²SCAN to hybrids and G₀W₀, it took 0.45 eV off the gap in the median, and up to 1.7."]}, "run_times": {"this_calculation": ["VASP, optB88-vdW single point (5 atoms, 49 k-points, spin-polarised, light settings): 19 s on 16 vCPUs (Intel Xeon).", "The learned potential PET-OMat, finite-difference Hessian to precondition DFT's relaxation, 2 runs (5 atoms): 8 to 11 s each on 4 vCPUs (Intel Xeon).", "VASP, optB88-vdW relaxation, 2 runs (5 atoms): 60 s (144 k-points, 3 steps) and 1.8 min (100 k-points, 4 steps) on 16 vCPUs (AMD EPYC).", "VASP, optB88-vdW single point with band energies (5 atoms, 144 k-points, bands at 94 k-points): 43 s on 16 vCPUs (AMD EPYC).", "Together these used 62 vCPU-minutes."]}}